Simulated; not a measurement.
{"formula": "Co2Pt2GeSi", "space_group": "P4mm", "property": "magnetic ground state among collinear orders", "method": {"name": "r²SCAN", "program": "dft", "known_error": "On metals of V to Ni other than oxides and halides in our tests, it told rightly whether a magnet has a net moment or is an antiferromagnet in 82 of 96, made strong magnets' net moments 14% too large on average, and gave moments to 13 of 22 that have no magnetic order. Its competing phases and elements may have used any of our builds. Put on one zero, their energies agreed within 0.13 meV per atom in nine of ten, but about one magnetic run in fifty ended in another state."}, "notes": ["The moments are spins alone, and a site's is that within a sphere whose radius is about 0.4 of its atom's shortest bond.", "A label such as Pt1 counts that element's sites, in the structure's order.", "The values with spin–orbit coupling rest on a further run, with no atom moved and the spins started along c. All the others leave it out.", "Moments that are too large can reverse the polarisation's sign, as they do in iron.", "r²SCAN puts the magnetic metals Cr, Fe and Co too low in energy beside many of their compounds, so one that has been made can seem unstable, most of all where that element is among its competing phases.", "In our tests r²SCAN made most magnetic metals' net moments too large, a few by over half. A weak moment can be several times too large, and even a large one may not be real."], "caution": "Some of these results are doubtful; see the notes after them.", "values": {"magnetic_order": "ferromagnetic", "kind_of_order_is_decided_in_this_method": false, "net_moment_μB_per_formula_unit": 1.78, "magnetisation_T": 0.26, "site_moments_μB": {"Co": 1.0, "Pt1": 0.04, "Ge": -0.06, "Si": -0.04}, "spin_polarisation_at_fermi_level_percent": -72, "with_spin_orbit": {"sizes_of_spin_moments_μB": {"Co": 0.97}, "net_spin_moment_μB_per_formula_unit": 1.74}, "without_it_on_the_same_k_points": {"sizes_of_spin_moments_μB": {"Co": 0.98}, "net_spin_moment_μB_per_formula_unit": 1.74}, "list_of_orders": [{"order": "parallel spins", "energy_meV_per_magnetic_atom": 0}, {"order": "spins opposed in none of the Co–Co pairs at 2.54 Å, none at 3.59 Å and all at 6.12 Å", "energy_meV_per_magnetic_atom": 0.8}, {"order": "spins opposed in 1/4 of the Co–Co pairs at 2.54 Å, half at 3.59 Å and none at 6.12 Å", "energy_meV_per_magnetic_atom": 23}, {"order": "spins opposed in half of the Co–Co pairs at 2.54 Å, half at 3.59 Å and all at 6.12 Å", "energy_meV_per_magnetic_atom": 39}]}, "structure": {"cell": {"a": 3.592, "c": 6.123}, "sites": [["Co", "2c", 0.5, 0, 0], ["Pt", "1a", 0, 0, 0.3408], ["Pt", "1b", 0.5, 0.5, 0.6141], ["Ge", "1a", 0, 0, 0.744], ["Si", "1b", 0.5, 0.5, 0.2305]], "relaxed_in": "r²SCAN", "starting_structure": "a calculated one from the Open Quantum Materials Database"}, "ground_state": {"method": "r²SCAN", "program": "dft", "energy_above_hull_meV_per_atom": 119}, "notes_on_the_results": {"notes": ["By their coarse meshes of k-points, the list's energies can be several meV off.", "The polarisation is averaged over about 0.1 eV, and is negative since it favours the minority spin.", "The magnetic order is undecided, since the lowest states are too close to rank with confidence. One of them has opposed spins and no net moment, and the values are for another.", "This is the lowest state found from ten collinear starts. The list's distances and energies, per Co, are from rougher runs with fewer k-points, on the structure relaxed from parallel spins. With the two compared states relaxed and with the full k-points, the best other state lies 0.6 meV per Co higher. The list leaves out further states, from +54 up."]}}